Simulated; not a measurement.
{"material": "amorphous Dy₂Ti₂O₇ on Ge₇Sn", "family": "amorphous insulators on silicon, germanium and other cubic channels", "design": {"channel": "Ge7Sn", "host": "Dy", "guest": "Ti", "share": 0.5, "nitrogen": 0}, "what": "one cell of amorphous Dy₂Ti₂O₇", "formula": "Dy18Ti18O63", "method": "Quenched from the melt with the learned potential PET-MAD, which also gave the vibrations, and relaxed with its cell in r²SCAN (our DFT code). The gap with vibrations is from one snapshot, so its difference from the gap at rest is noisy. A gap is at Γ. It passes over one filled level for every 20 anions, and up to as many empty ones that are spread over fewer than ten atoms. The optical permittivity is from r²SCAN in VASP.", "check_against_measurements": {"summary": "This method failed its check, against internal photoemission from one group on 12 channels and photoemission from seven groups on silicon. Between channels, a change in the insulator's conduction edge over the channel's valence edge was 0.68 eV off (root mean square), where 0.5 was allowed and predicting no change gives 0.70. A change of insulator was 0.69 eV off for electrons, against 0.64, and 0.87 for holes, against 0.92. Without silica, both were about twice as far off as predicting no change. Against internal photoemission, the conduction edges of insulators other than silica lay 0.5 eV too low on silicon, on average, and 0.5 eV too high on germanium. Barriers for holes were 0.7 eV too high on average, and Al₂O₃'s and HfO₂'s on silicon 0.9 to 2.3 eV too high. Nine of the alloy channels weren't compared, SiGe among them. The channel's gap, which the barrier for electrons subtracts, is unchecked, as are the density, the permittivity and the bonds.", "properties": {}}, "known_limit": "Where our DFT code holds a lanthanide's 4f shell in the core, it uses pslibrary's PAW files with an added f projector. That projector was set by agreement with VASP, so a repeat in VASP isn't wholly independent.", "caveats": ["The learned potential treated Dy as Y. DFT has Dy with its 4f shell in the core, so the edges leave out any 4f levels.", "By our own rule, a cell is partly crystallised if its cations' strongest Bragg peak is over half a perfect crystal's. Glassy ones have 0.15 to 0.4 of it, and some lie between.", "The hybrid's gaps of these glasses can miss those of real films by about 2 eV either way. Silica's is 9.9 eV against a measured 8.9 (Afanas'ev and Stesmans, 2000)."], "quench_ps": 13.8, "partly_crystallised": false, "density_g_cm3": 6.126, "optical_permittivity_zz": 4.384, "gap_ev": {"r2scan": 3.484, "hse06": 4.706, "dielectric_dependent_pbe0": 5.262, "dielectric_dependent_pbe0_with_vibrations": 4.985}, "cations": {"Dy": {"anions_around": 6.944, "median_bond_angstrom": 2.306}, "Ti": {"anions_around": 5.389, "median_bond_angstrom": 1.923}}, "largest_force_left_ev_angstrom": 0.202, "structure_from_learned_potential": {"lattice_angstrom": [[10.946, 0.0, 0.0], [0.0, 10.946, 0.0], [0.0, 0.0, 10.946]], "sites_fractional": [["O", 0.3285, 0.807, 0.5673], ["Dy", 0.4831, 0.0655, 0.1371], ["Dy", 0.2231, 0.7792, 0.9142], ["O", 0.868, 0.3442, 0.0712], ["O", 0.3709, 0.3462, 0.4923], ["O", 0.0497, 0.8873, 0.7867], ["O", 0.1804, 0.1529, 0.7654], ["Dy", 0.537, 0.2792, 0.8942], ["O", 0.347, 0.6566, 0.3656], ["O", 0.6381, 0.6729, 0.8903], ["Ti", 0.5798, 0.1064, 0.652], ["O", 0.1119, 0.1529, 0.3295], ["O", 0.5484, 0.4172, 0.0501], ["O", 0.0532, 0.5197, 0.1556], ["O", 0.8368, 0.239, 0.3166], ["Dy", 0.7178, 0.8027, 0.2162], ["O", 0.6807, 0.4306, 0.8451], ["O", 0.3713, 0.6657, 0.7856], ["Ti", 0.9539, 0.6184, 0.2765], ["O", 0.9168, 0.1139, 0.001], ["O", 0.0122, 0.0822, 0.587], ["Dy", 0.8605, 0.4494, 0.7505], ["O", 0.2144, 0.5581, 0.9775], ["O", 0.1146, 0.6792, 0.3286], ["Ti", 0.987, 0.2779, 0.9726], ["O", 0.7996, 0.946, 0.4732], ["O", 0.8854, 0.5795, 0.9081], ["O", 0.1597, 0.3537, 0.6427], ["Ti", 0.2789, 0.0671, 0.8758], ["Ti", 0.4252, 0.5031, 0.4221], ["Dy", 0.985, 0.9268, 0.033], ["Ti", 0.2031, 0.7094, 0.4738], ["O", 0.9233, 0.233, 0.7926], ["O", 0.0959, 0.9387, 0.2005], ["O", 0.1426, 0.3853, 0.3858], ["O", 0.8417, 0.6403, 0.1579], ["O", 0.7953, 0.8921, 0.9169], ["Dy", 0.5609, 0.5453, 0.7324], ["O", 0.0468, 0.4169, 0.8756], ["O", 0.3962, 0.388, 0.7567], ["O", 0.3091, 0.9261, 0.7757], ["Ti", 0.6923, 0.821, 0.8096], ["Dy", 0.1828, 0.9716, 0.6169], ["O", 0.9678, 0.5726, 0.6144], ["Ti", 0.221, 0.011, 0.2719], ["Ti", 0.2475, 0.2444, 0.3824], ["Dy", 0.7818, 0.09, 0.8502], ["O", 0.5336, 0.9871, 0.5147], ["Ti", 0.6725, 0.0348, 0.4308], ["Ti", 0.9974, 0.7537, 0.7093], ["O", 0.515, 0.8569, 0.8584], ["Dy", 0.2513, 0.5979, 0.1782], ["O", 0.4695, 0.56, 0.5576], ["O", 0.6381, 0.0142, 0.2731], ["Ti", 0.0357, 0.5748, 0.9864], ["Ti", 0.0496, 0.4609, 0.5214], ["O", 0.3666, 0.9315, 0.237], ["O", 0.358, 0.7345, 0.0599], ["O", 0.333, 0.1624, 0.2667], ["O", 0.938, 0.3367, 0.5744], ["Ti", 0.4328, 0.8009, 0.7168], ["Dy", 0.0072, 0.3234, 0.2463], ["O", 0.8807, 0.7445, 0.3669], ["Ti", 0.5187, 0.7546, 0.0165], ["O", 0.196, 0.5704, 0.555], ["Dy", 0.2219, 0.4993, 0.7847], ["O", 0.9199, 0.4853, 0.3772], ["Ti", 0.3232, 0.2724, 0.6376], ["Dy", 0.7459, 0.7065, 0.5241], ["O", 0.6505, 0.1417, 0.9932], ["Dy", 0.7497, 0.3587, 0.4512], ["Dy", 0.4444, 0.8417, 0.3976], ["Dy", 0.7722, 0.1429, 0.1548], ["O", 0.5837, 0.7472, 0.659], ["O", 0.599, 0.6561, 0.1239], ["O", 0.5756, 0.8879, 0.0898], ["O", 0.0996, 0.6566, 0.8012], ["Dy", 0.9745, 0.9289, 0.3727], ["O", 0.1035, 0.2639, 0.0779], ["O", 0.5745, 0.2333, 0.2142], ["Ti", 0.036, 0.2164, 0.669], ["O", 0.2571, 0.1525, 0.5286], ["O", 0.427, 0.151, 0.71], ["O", 0.0699, 0.7987, 0.5593], ["O", 0.721, 0.5104, 0.5985], ["Dy", 0.7241, 0.5322, 0.021], ["O", 0.8247, 0.7636, 0.7043], ["O", 0.3593, 0.4349, 0.248], ["O", 0.659, 0.2141, 0.7472], ["O", 0.6663, 0.9801, 0.7235], ["O", 0.8605, 0.952, 0.1955], ["O", 0.0627, 0.7375, 0.0314], ["O", 0.1952, 0.9275, 0.4141], ["Ti", 0.5141, 0.3816, 0.206], ["O", 0.3918, 0.146, 0.9683], ["O", 0.5803, 0.4539, 0.351], ["O", 0.1909, 0.9804, 0.979], ["O", 0.6191, 0.7611, 0.3823], ["O", 0.6614, 0.1853, 0.5133]]}, "structure_after_r2scan": {"lattice_angstrom": [[10.667, 0.202, 0.059], [0.202, 11.078, 0.159], [0.059, 0.159, 11.004]], "sites_fractional": [["O", 0.3215, 0.8114, 0.5684], ["Dy", 0.5215, 0.0567, 0.1279], ["Dy", 0.2144, 0.7763, 0.9021], ["O", 0.9034, 0.3227, 0.0715], ["O", 0.3922, 0.2787, 0.5309], ["O", 0.047, 0.8662, 0.7891], ["O", 0.1834, 0.1767, 0.8028], ["Dy", 0.5441, 0.2708, 0.8991], ["O", 0.3416, 0.7098, 0.3488], ["O", 0.648, 0.6836, 0.9013], ["Ti", 0.5801, 0.1096, 0.6434], ["O", 0.1573, 0.1609, 0.317], ["O", 0.5614, 0.3705, 0.0808], ["O", 0.0655, 0.5194, 0.1639], ["O", 0.875, 0.2466, 0.3081], ["Dy", 0.6979, 0.785, 0.2253], ["O", 0.6556, 0.4398, 0.8492], ["O", 0.3668, 0.6631, 0.7779], ["Ti", 0.9499, 0.6141, 0.2757], ["O", 0.9409, 0.1037, 0.9795], ["O", 0.9746, 0.0795, 0.6602], ["Dy", 0.8409, 0.4416, 0.7519], ["O", 0.2311, 0.5723, 0.9835], ["O", 0.0953, 0.7106, 0.3107], ["Ti", 0.0188, 0.2615, 0.9682], ["O", 0.7954, 0.9854, 0.422], ["O", 0.8846, 0.5482, 0.9198], ["O", 0.1546, 0.3769, 0.659], ["Ti", 0.2902, 0.0625, 0.8787], ["Ti", 0.483, 0.5805, 0.3787], ["Dy", 0.9694, 0.9102, 0.0221], ["Ti", 0.196, 0.7369, 0.4539], ["O", 0.9331, 0.2653, 0.806], ["O", 0.0661, 0.9767, 0.1915], ["O", 0.1646, 0.3796, 0.4044], ["O", 0.8301, 0.6217, 0.162], ["O", 0.7993, 0.8987, 0.8995], ["Dy", 0.5347, 0.5304, 0.7038], ["O", 0.0888, 0.4091, 0.9177], ["O", 0.3992, 0.3781, 0.7664], ["O", 0.2948, 0.9258, 0.7696], ["Ti", 0.6889, 0.8259, 0.8075], ["Dy", 0.1497, 0.9611, 0.6236], ["O", 0.9469, 0.5702, 0.6221], ["Ti", 0.193, 0.0733, 0.1735], ["Ti", 0.2673, 0.2472, 0.4119], ["Dy", 0.8072, 0.0919, 0.8222], ["O", 0.5091, 0.017, 0.5109], ["Ti", 0.6483, 0.057, 0.3963], ["Ti", 0.9881, 0.7376, 0.7072], ["O", 0.5099, 0.8608, 0.8443], ["Dy", 0.2495, 0.6351, 0.1725], ["O", 0.4453, 0.5372, 0.5242], ["O", 0.5762, 0.9377, 0.2976], ["Ti", 0.038, 0.5649, 0.9918], ["Ti", 0.0619, 0.4705, 0.5341], ["O", 0.342, 0.0018, 0.2177], ["O", 0.3505, 0.7661, 0.0519], ["O", 0.3847, 0.2503, 0.2837], ["O", 0.9377, 0.3316, 0.5763], ["Ti", 0.4264, 0.7998, 0.7058], ["Dy", 0.0407, 0.3284, 0.2462], ["O", 0.8576, 0.7351, 0.3655], ["Ti", 0.5171, 0.7608, 0.0073], ["O", 0.1744, 0.5911, 0.5356], ["Dy", 0.2324, 0.4964, 0.8031], ["O", 0.9364, 0.4867, 0.3843], ["Ti", 0.3175, 0.2555, 0.6719], ["Dy", 0.7518, 0.6751, 0.5323], ["O", 0.6745, 0.1401, 0.9932], ["Dy", 0.7664, 0.3421, 0.4453], ["Dy", 0.3997, 0.9018, 0.3889], ["Dy", 0.812, 0.1466, 0.1462], ["O", 0.5775, 0.7318, 0.6534], ["O", 0.576, 0.6522, 0.1262], ["O", 0.592, 0.8828, 0.0704], ["O", 0.0872, 0.6394, 0.8099], ["Dy", 0.969, 0.9029, 0.352], ["O", 0.1369, 0.2194, 0.0889], ["O", 0.6339, 0.1632, 0.2564], ["Ti", 0.0386, 0.2238, 0.6702], ["O", 0.1958, 0.162, 0.5682], ["O", 0.4262, 0.1353, 0.737], ["O", 0.042, 0.7986, 0.5585], ["O", 0.7089, 0.4919, 0.5961], ["Dy", 0.7048, 0.5257, 0.027], ["O", 0.8156, 0.7563, 0.7031], ["O", 0.3899, 0.4979, 0.248], ["O", 0.6628, 0.2173, 0.7426], ["O", 0.6727, 0.9833, 0.7076], ["O", 0.8378, 0.9319, 0.1759], ["O", 0.063, 0.7299, 0.0388], ["O", 0.1778, 0.9119, 0.4199], ["Ti", 0.4976, 0.3649, 0.2342], ["O", 0.3981, 0.135, 0.9798], ["O", 0.6042, 0.4354, 0.3398], ["O", 0.1923, 0.9792, 0.9837], ["O", 0.6019, 0.6954, 0.3905], ["O", 0.6637, 0.1862, 0.51]]}, "run_times": ["r²SCAN and HSE06 on the channel's crystal in our DFT code (8 atoms): 55 s on 16 vCPUs (Intel Xeon).", "melt, quench and vibrations of the glass with PET-MAD, 6 runs (99 atoms): 981 to 2,025 s each on 4 vCPUs (AMD EPYC, Intel Xeon).", "r²SCAN relaxation of the glass in our DFT code, 6 runs (99 atoms): 337 to 877 s each on 16 vCPUs (Intel Xeon).", "levels of the glass in our DFT code, once with HSE06 and twice with dielectric-dependent PBE0, 6 runs (99 atoms): 221 to 530 s each on 16 vCPUs (AMD EPYC, Intel Xeon).", "melt and quench of the insulator on the channel with PET-MAD, 10 runs (236 atoms): 574 to 1,165 s each on 16 vCPUs (AMD EPYC, Intel Xeon).", "r²SCAN relaxation of the stack in our DFT code, 10 runs (236 atoms): 508 to 1,145 s each on 16 vCPUs (Intel Xeon)."]}